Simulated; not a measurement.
{"formula": "Ca", "space_group": "Fm-3m", "property": "the elastic constants, and the bulk, shear and Young's moduli", "method": {"name": "small strains, starting from the crystal as relaxed in rVV10", "program": "VASP 6.6.1", "run_in": "rVV10", "as_run": ["VASP strained the relaxed crystal, in rVV10."], "in_general": "The cell is strained slightly along each independent direction, its atoms are relaxed, and the elastic constants are read from the stresses, in the ground state's own method and magnetic order. The moduli are Hill's means for a dense polycrystal at 0 K. They say how a perfect crystal gives at first, and nothing of when it yields or breaks. Our DFT code, VASP or ABINIT gives the forces and stresses, and our own scripts fit the constants to them. Outside our DFT code they also relax the atoms, and they correct VASP's stress for its cutoff."}, "notes": ["VASP strained the relaxed crystal, in rVV10."], "structure": {"cell": {"a": 5.453}, "sites": [["Ca", "4a", 0, 0, 0]], "relaxed_in": "rVV10", "starting_structure": "a measured one from the Crystallography Open Database"}, "values": {"bulk_modulus_in_GPa": 18, "shear_modulus_in_GPa": 7, "Young's_modulus_in_GPa": 20}, "notes_on_the_results": {"notes": ["Elastic constants in GPa (atoms relaxed under strains of about 2%): C₁₁ = 23.2, C₁₂ = 15.5, C₄₄ = 11.6.", "A polycrystal, by Hill's mean: bulk modulus 18.1 GPa, shear modulus 7.4 GPa, Young's modulus 19.7 GPa, Poisson's ratio 0.32."]}, "run_times": {"this_calculation": ["The learned potential PET-OMat, finite-difference Hessian to precondition DFT's relaxation, 2 runs (1 atom): 1 s each on 4 vCPUs (AMD EPYC).", "VASP, rVV10 relaxation in a fixed cell for the elastic constants, 2 runs (1 atom, 21×21×21 k-mesh, 1 step): 60 to 62 s each on 16 vCPUs (Intel Xeon).", "Together these used 33 vCPU-minutes."]}}